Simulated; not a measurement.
{"formula": "La2Ti2O7", "space_group": "P2_1", "property": "relaxed structure and ground state", "method": {"name": "PBE", "program": "VASP 6.6.1", "in_general": "The crystal is relaxed with density functional theory in VASP, a plane-wave PAW code, using PBE, a GGA functional, with spin. DFT starts from a learned potential's guess (PET-MAD or PET-OMat) where that lies near the starting structure, and from the starting structure too where the guess goes far. A few collinear magnetic orders are tried wherever a moment survives, and the relaxation keeps the starting symmetry unless such an order lowers it. All this is at 0 K, for perfectly ordered crystals, without zero-point energy, spin–orbit coupling, a Hubbard U or long-range dispersion forces. VASP gives the energies, forces and stresses, and our own optimiser moves the atoms and the cell, with the stress corrected for the finite cutoff."}, "structure": {"cell": {"a": 7.787, "b": 5.608, "c": 13.254, "beta": 98.5}, "sites": [["La", "2a", 0.1476, 0, 0.0777], ["La", "2a", 0.2279, 0.6024, 0.4062], ["La", "2a", 0.2798, 0.1093, 0.6167], ["La", "2a", 0.35, 0.5497, 0.8857], ["Ti", "2a", 0.0324, 0.5951, 0.6204], ["Ti", "2a", 0.0733, 0.0594, 0.8216], ["Ti", "2a", 0.4178, 0.5528, 0.1743], ["Ti", "2a", 0.4725, 0.0968, 0.3778], ["O", "2a", 0.0385, 0.346, 0.5199], ["O", "2a", 0.0273, 0.9119, 0.6844], ["O", "2a", 0.083, 0.7984, 0.9054], ["O", "2a", 0.1089, 0.403, 0.7271], ["O", "2a", 0.1238, 0.2787, 0.9293], ["O", "2a", 0.1735, 0.6464, 0.1943], ["O", "2a", 0.2228, 0.0578, 0.391], ["O", "2a", 0.2731, 0.6826, 0.5922], ["O", "2a", 0.3279, 0.0258, 0.8075], ["O", "2a", 0.3817, 0.2785, 0.1075], ["O", "2a", 0.4051, 0.7662, 0.0612], ["O", "2a", 0.4359, 0.4155, 0.317], ["O", "2a", 0.4721, 0.3456, 0.5217], ["O", "2a", 0.4953, 0.9079, 0.2704]], "relaxed_in": "PBE", "starting_structure": "a measured one from the Crystallography Open Database", "before_relaxation": {"space_group": "P2_1", "cell": {"a": 7.8, "b": 5.546, "c": 13.011, "beta": 98.6}, "sites": [["La", "2a", 0.1475, 0, 0.0836], ["La", "2a", 0.2259, 0.587, 0.4007], ["La", "2a", 0.2789, 0.0913, 0.6138], ["La", "2a", 0.3502, 0.5387, 0.8909], ["Ti", "2a", 0.032, 0.5783, 0.6191], ["Ti", "2a", 0.078, 0.0467, 0.8228], ["Ti", "2a", 0.4167, 0.5438, 0.1737], ["Ti", "2a", 0.4729, 0.0815, 0.38], ["O", "2a", 0.03, 0.3173, 0.516], ["O", "2a", 0.033, 0.8813, 0.687], ["O", "2a", 0.089, 0.7873, 0.909], ["O", "2a", 0.098, 0.3723, 0.726], ["O", "2a", 0.121, 0.2633, 0.932], ["O", "2a", 0.175, 0.6203, 0.2], ["O", "2a", 0.224, 0.0423, 0.391], ["O", "2a", 0.275, 0.6433, 0.59], ["O", "2a", 0.327, 0.0183, 0.812], ["O", "2a", 0.387, 0.2723, 0.102], ["O", "2a", 0.401, 0.7523, 0.06], ["O", "2a", 0.441, 0.3863, 0.311], ["O", "2a", 0.479, 0.3153, 0.52], ["O", "2a", 0.483, 0.8783, 0.271]]}}, "values": {"volume_Å3_per_atom": 13.01, "density_g_per_cm3": 5.63, "formation_energy_eV_per_atom": -3.339, "band_gap_eV": 2.95, "least_direct_gap_eV": 2.97, "magnetic_order": "none"}, "measured": ["Measured at an unlisted temperature: a = 7.800 Å, b = 5.546 Å, c = 13.011 Å and β = 98.60° (Gasperin, Acta Crystallographica B, 1975; COD 1001022). The relaxed volume is 2.9% larger. In the measured cell, the relaxed fractional coordinates put every atom within 0.13 Å of its measured place."], "notes_on_the_results": {"notes": ["Relaxed La₂Ti₂O₇: space group P2_1, 44 atoms in the primitive cell, 13.01 Å³ per atom, 5.63 g/cm³", "Neighbours: La1 has 7 O at 2.39 to 2.53 Å. La2 has 10 O at 2.38 to 3.06 Å [2 more O at 3.39 to 3.41 Å]. La3 has 9 O at 2.41 to 2.97 Å [3 more O at 3.21 to 3.23 Å]. La4 has 8 O at 2.44 to 2.86 Å [1 more O at 3.11 Å]. Ti1, Ti2, Ti3 and Ti4 have 6 O (5 at 1.78 to 2.03 and 1 at 2.33 to 2.39 Å) [TiO₆ octahedron, uneven bonds, angles 77 to 104°]. O1 and O13 have 2 Ti (1 at 1.94 and 1 at 2.33 to 2.36 Å) and 3 La at 2.48 to 2.78 Å. O2, O6 and O12 have 2 Ti at 1.96 to 2.03 Å (136 to 148° apart) and 2 La at 2.38 to 2.79 Å. O3, O5 and O11 have 1 Ti at 1.83 to 1.91 Å and 3 La at 2.43 to 2.60 Å. O4 and O14 have 2 Ti (1 at 1.80 to 1.81 and 1 at 2.34 to 2.39 Å) (149 to 150° apart) and 2 La at 2.66 to 2.73 Å. O7 has 2 Ti at 1.98 and 1.99 Å (164° apart) and 3 La (1 at 2.56, 1 at 2.97 and 1 at 3.06 Å). O8 has 2 Ti at 2.02 Å (144° apart) and 2 La at 2.41 and 2.48 Å. O9 has 2 Ti at 1.97 and 2.03 Å (164° apart) and 2 La at 2.54 and 2.86 Å. O10 has 1 Ti at 1.78 Å and 2 La at 2.39 and 2.44 Å. The shortest La–Ti distance is 3.34 Å, Ti–Ti 3.70 Å and La–La 3.88 Å.", "Formation energy: −3.339 eV per atom, from double hcp La (space group P6_3/mmc), hcp Ti (space group P6_3/mmc) and O₂ molecules.", "Magnetism: no moments survive from a start with parallel spins.", "Band gap (PBE): 2.95 eV, indirect, from a point near k = (0, 0.17, 0) to Γ. At their nearest, the two edges' k-points lie 0.19 Å⁻¹ apart. The least direct gap is 2.97 eV, at Γ. Here k is in the reciprocal axes of the conventional cell."]}, "run_times": {"this_calculation": ["The learned potential PET-MAD, first guess at the structure, which DFT may not use (44 atoms): 22 s on 4 vCPUs (AMD EPYC).", "VASP, PBE single point, 2 runs (44 atoms): 7.6 min (12 k-points, spin-polarised, light settings) and 4.5 h (48 k-points) on 32 vCPUs (Intel Xeon).", "The learned potential PET-OMat, finite-difference Hessian to precondition DFT's relaxation (44 atoms): 40 s on 4 vCPUs (AMD EPYC).", "VASP, PBE relaxation (44 atoms, 12 k-points, 6 steps): 65 min on 32 vCPUs (AMD EPYC).", "VASP, PBE single point with band energies (44 atoms, 18 k-points, bands at 87 k-points): 91 min on 32 vCPUs (AMD EPYC).", "Together these used 231 vCPU-hours."]}}